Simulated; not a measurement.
{"formula": "C11H15ClN2O2", "space_group": "P2_1/m", "property": "spin–orbit splittings at the band edges", "method": {"name": "r²SCAN with spin–orbit coupling", "program": "dft", "known_error": "In our tests on 11 semiconductors with no atom heavier than tellurium, r²SCAN's split-off energies were typically 5% under the measured ones (in Carrier and Wei, arXiv:cond-mat/0403409), while its gaps are usually too narrow, and its spin splittings have had only one test against measurement (Sakano et al., arXiv:1205.3005)."}, "notes": ["The bands, and so the gap, were made self-consistent with spin–orbit coupling, with no atom moved.", "The crystal has an inversion, which with time reversal keeps every level twofold, so no band's spins are split.", "Coordinates of k are in the reciprocal axes of the conventional cell."], "caution": "The crystal's structure or ground state is in some doubt; see the notes after the results.", "structure": {"cell": {"a": 9.146, "b": 6.487, "c": 9.386, "beta": 102.15}, "sites": [["C", "2e", 0.0553, 0.25, 0.4802], ["C", "2e", 0.0744, 0.25, 0.6359], ["C", "2e", 0.2521, 0.25, 0.885], ["C", "2e", 0.423, 0.25, 0.9203], ["C", "2e", 0.6633, 0.25, 0.6645], ["C", "2e", 0.7877, 0.25, 0.4482], ["C", "2e", 0.7992, 0.25, 0.6005], ["C", "2e", 0.9127, 0.25, 0.3898], ["C", "2e", 0.9404, 0.25, 0.6889], ["C", "4f", 0.1984, 0.0538, 0.9494], ["H", "2e", 0.2952, 0.25, 0.6701], ["H", "2e", 0.4642, 0.25, 0.0381], ["H", "2e", 0.6943, 0.25, 0.7831], ["H", "2e", 0.9049, 0.25, 0.2735], ["H", "2e", 0.9473, 0.25, 0.805], ["H", "4f", 0.0783, 0.0287, 0.9153], ["H", "4f", 0.226, 0.0639, 0.0682], ["H", "4f", 0.2555, 0.5795, 0.9155], ["H", "4f", 0.4059, 0.6146, 0.3719], ["H", "4f", 0.466, 0.1131, 0.8753], ["O", "2e", 0.1529, 0.25, 0.2737], ["O", "2e", 0.308, 0.25, 0.4826], ["N", "2e", 0.1776, 0.25, 0.4084], ["N", "2e", 0.2105, 0.25, 0.7245], ["Cl", "2e", 0.6117, 0.25, 0.3339]], "relaxed_in": "r²SCAN+rVV10", "starting_structure": "a measured one from the Crystallography Open Database"}, "values": {"r²SCAN_gap_without_the_coupling_eV": 1.84, "r²SCAN_gap_with_the_coupling_eV": 1.84, "valence_top_at": "zone-boundary point k = (0.5, 0, −0.5)", "conduction_bottom_at": "zone-boundary point k = (0, 0, 0.5)", "valence_spin_splitting_meV": 0, "valence_spin_splitting_coefficient_α_eV_Å": 0, "conduction_spin_splitting_meV": 0, "conduction_spin_splitting_coefficient_α_eV_Å": 0}, "ground_state": {"method": "r²SCAN+rVV10", "program": "dft", "energy_above_hull_meV_per_atom": 282, "magnetic_order": "none"}, "notes_on_the_results": {"notes": ["Without the coupling, neither edge is a threefold level that lies clear of the other bands, so no split-off energy is given.", "The remaining notes are on the crystal's structure and ground state.", "Its volume ends 8% smaller than in the measured structure from which it began. The calculation leaves out thermal and zero-point expansion.", "In our tests on crystals of molecules, so narrow a gap in r²SCAN+rVV10 was typically 25 to 40% narrower than HSE06's, which may itself be too narrow."]}, "run_times": {"this_property": ["r²SCAN single point, 2 runs (62 atoms): 7 s (18 k-points) and 17 s (72 k-points) on 16 vCPUs.", "r²SCAN single point with band energies, 2 runs (62 atoms, 18 k-points): 11 s (bands at 20 k-points) and 21 s (bands at 73 k-points) on 16 vCPUs (AMD EPYC).", "r²SCAN+SOC single point with band energies (62 atoms, 18 k-points, with a search for the band edges over many further k-points): 20 s on 16 vCPUs (AMD EPYC).", "Together these used 20 vCPU-minutes."]}}